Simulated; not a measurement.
{"formula": "CsTl2AgCl4", "space_group": "Cmcm", "property": "effective masses", "method": {"name": "r²SCAN+rVV10 without spin–orbit coupling or phonons, as the bare bands' conductivity masses, averaged over each edge's carriers at 300 K", "program": "The DFT code and BoltzTraP2 26.3.1", "known_error": "In our tests against HSE06 with spin–orbit coupling, r²SCAN's mean masses were 8% off for the electrons of 12 semiconductors and 13% off for the holes of nine, which were mostly too light."}, "notes": ["A carrier's mass is the harmonic mean over directions.", "The distance to the next band is the least at one k-point, among the states within 0.1 eV of the edge.", "Spin–orbit coupling on its heavy atoms can change the masses markedly.", "Coordinates of k are in the reciprocal axes of the conventional cell.", "The remaining notes are on the crystal's structure and ground state.", "r²SCAN+rVV10 puts Cu's and Ag's filled d levels too high, so such a compound's gap is typically 1 to 2 eV too narrow, and can close."], "structure": {"cell": {"a": 4.392, "b": 15.262, "c": 15.427}, "sites": [["Cs", "4c", 0, 0.1063, 0.25], ["Tl", "8f", 0, 0.3672, 0.0507], ["Ag", "4c", 0, 0.8403, 0.25], ["Cl", "4a", 0, 0, 0], ["Cl", "4c", 0, 0.4314, 0.25], ["Cl", "8f", 0, 0.2723, 0.6252]], "relaxed_in": "r²SCAN+rVV10", "starting_structure": "a calculated one from the Alexandria database"}, "values": {"electron_mass_mₑ": 0.82, "electron_masses_by_direction_mₑ": {"along c": 0.47, "along a": 0.72, "along b": 7.1}, "electron_density_of_states_mass_mₑ": 1.5, "effective_density_of_conduction_states_at_300_K_per_cm3": 4.6e+19, "conduction_bottom_at": "near k = (0, 0.33, 0)", "distance_to_the_next_conduction_band_eV": 0.41, "hole_mass_mₑ": 1.3, "hole_masses_by_direction_mₑ": {"along c": 0.77, "along a": 1.2, "along b": 7.5}, "hole_density_of_states_mass_mₑ": 1.8, "effective_density_of_valence_states_at_300_K_per_cm3": 6e+19, "valence_top_at": "zone-boundary point k = (0, 1, 0)", "distance_to_the_next_valence_band_eV": 0.12}, "ground_state": {"method": "r²SCAN+rVV10", "program": "dft", "energy_above_hull_meV_per_atom": 39, "magnetic_order": "none"}, "run_times": {"this_property": ["r²SCAN+rVV10 single point with band energies, 6 runs (16 atoms, 24 k-points): from 10 s (bands at 28 k-points) to 49 s (bands at 320 k-points) on 16 vCPUs, summing to 2.4 min.", "r²SCAN+rVV10 single point with band energies (16 atoms, 24 k-points, bands at 2 k-points): 16 s on 4 vCPUs (Intel Xeon).", "BoltzTraP2, band interpolation and Boltzmann transport (16 atoms, 4 bands, 574 irreducible k-points): 8 s on 4 vCPUs (Intel Xeon).", "Together these used 41 vCPU-minutes."]}}